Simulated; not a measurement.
{"formula": "YRh2P2", "space_group": "P4/nmm", "property": "electric field gradients and quadrupole couplings", "method": {"name": "r²SCAN", "program": "dft", "known_error": "In our tests on 74 crystals, 83 quadrupole couplings of various elements lay typically 10% from the measured ones, and within 25% four times in five, though small ones can be far off."}, "notes": ["The gradients are for atoms at rest. Vzz is the tensor's principal value of largest size. A site's number counts its element's sites in the structure's order."], "caution": "Some of these results are doubtful; see the notes after them.", "values": {"sites": {"Y": {"Vzz_1e21_V_per_m2": -0.42, "asymmetry": 0.0}, "Rh1": {"Vzz_1e21_V_per_m2": -5.13, "asymmetry": 0.0}, "Rh2": {"Vzz_1e21_V_per_m2": -3.14, "asymmetry": 0.0}, "P1": {"Vzz_1e21_V_per_m2": -2.92, "asymmetry": 0.0, "Vzz_axis": "along c"}, "P2": {"Vzz_1e21_V_per_m2": -1.68, "asymmetry": 0.0, "Vzz_axis": "along c (towards a neighbouring Rh)"}}}, "structure": {"origin_choice": 2, "cell": {"a": 4.103, "c": 9.443}, "sites": [["Y", "2c", 0.25, 0.25, 0.2586], ["Rh", "2a", 0.75, 0.25, 0], ["Rh", "2c", 0.25, 0.25, 0.613], ["P", "2b", 0.75, 0.25, 0.5], ["P", "2c", 0.25, 0.25, 0.8604]], "relaxed_in": "r²SCAN", "starting_structure": "a calculated one from the Alexandria database"}, "ground_state": {"method": "r²SCAN", "program": "dft", "energy_above_hull_meV_per_atom": 65, "magnetic_order": "none"}, "notes_on_the_results": {"notes": ["By Löwdin's projections, P1's p orbital along the axis of Vzz holds 1.31 electrons, and the two across it 1.15 each on average; P2's p orbital along the axis of Vzz holds 1.22 electrons, and the two across it 1.22 each on average. These counts move charge from anions to cations, so they compare only between sites with like neighbours, and to about 0.03 electron. In our tests an imbalance of under 0.2 electron followed the gradient poorly.", "At Y, Rh1 and Rh2, a coarser mesh of k-points may change the gradient by up to a quarter, or by 0.04 × 10²¹ V/m² where it is small."]}, "run_times": {"this_property": ["r²SCAN single point with electric field gradients (10 atoms, 2,352 k-points): 14 s on 16 vCPUs (AMD EPYC).", "r²SCAN single point with electric field gradients (10 atoms, 1,152 k-points): 21 s on 4 vCPUs (AMD EPYC).", "r²SCAN single point (10 atoms, 576 k-points): 18 s on 4 vCPUs (AMD EPYC).", "Together these used 6.3 vCPU-minutes."]}}